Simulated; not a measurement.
{"formula": "ThO2", "space_group": "Fm-3m", "property": "a first look at the mean thermal expansion and, from orthorhombic up, each axis's", "method": {"name": "quasi-harmonic phonons in a learned potential, starting from the crystal as relaxed in r²SCAN", "program": "the learned potential PET-OMat", "settings": {"potential": "PET-OMat"}, "run_in": "PET-OMat", "by_quantity": ["bulk modulus: PET-OMat, Reuss's bound at 300 K, on a structure that the potential relaxed and DFT didn't", "Grüneisen parameter, linear thermal expansion: PET-OMat, quasi-harmonic to first order, on a structure that the potential relaxed and DFT didn't, at 300 K", "heat capacity: PET-OMat, quasi-harmonic to first order, at constant pressure, on a structure that the potential relaxed and DFT didn't, at 300 K", "mean linear thermal expansion: PET-OMat, quasi-harmonic to first order, on a structure that the potential relaxed and DFT didn't"], "in_general": "The potential, not DFT, relaxes the crystal, whose phonons are calculated with it pulled and pushed. Grüneisen's relation gives the expansion, at the volume of 0 K. A potential's phonons can change erratically with strain. Which axis expands most is often wrong. The potential gives the forces and stresses. Our own scripts relax the crystal and take its compliance and force constants by finite differences, phonopy interpolates those, and the scripts sum over the modes.", "caveats": ["This first-order formula was chosen here over the full quasi-harmonic one because it matched measured expansions better, and this crystal may have been among those compared."]}, "notes": ["Thermal expansion, quasi-harmonic to first order, in the learned potential PET-OMat, which learned PBE. The potential itself relaxed the crystal, to 14.78 Å³ per atom, and every value here is for that structure, which DFT didn't relax. The phonons are on a dense mesh, with the crystal pulled and pushed a little. It leaves out electrons, spins, defects, melting and other changes of phase, and any anharmonicity beyond the modes' shift with strain."], "structure": {"cell": {"a": 5.602}, "sites": [["Th", "4a", 0, 0, 0], ["O", "8c", 0.25, 0.25, 0.25]], "relaxed_in": "r²SCAN", "starting_structure": "a measured one from the Crystallography Open Database"}, "values": {"mean_linear_thermal_expansion_at_300_K_by_a_learned_potential_in_10⁻⁶/K": 9.4, "mean_linear_thermal_expansion_from_300_to_1000_K_by_a_learned_potential_in_10⁻⁶/K": 10.5, "mean_Grüneisen_parameter_at_300_K_by_a_learned_potential": 2.18, "thermal_pressure_coefficient_at_300_K_by_a_learned_potential_in_MPa/K": 5.04, "Reuss_bulk_modulus_at_300_K_by_a_learned_potential_in_GPa": "175.0 (and 182.0 at 0 K without vibrations)", "heat_capacity_at_constant_pressure_at_300_K_by_a_learned_potential_in_J/(K·mol_of_atoms)": 21.1, "thermal_expansion_along_a_at_300_K_by_a_learned_potential_in_10⁻⁶/K": 9.4, "thermal_expansion_along_b_at_300_K_by_a_learned_potential_in_10⁻⁶/K": 9.4, "thermal_expansion_along_c_at_300_K_by_a_learned_potential_in_10⁻⁶/K": 9.4}, "notes_on_the_results": {"notes": ["At 300 K the mean linear coefficient is 9.4 × 10⁻⁶/K. The mean coefficient is 4.6 at 100 K, 8.1 at 200 K, 10.0 at 400 K, 10.4 at 500 K, 10.6 at 700 K, 10.8 at 1000 K and 10.9 at 1300 K, and averages 10.5 from 300 to 1000 K. The modes and the stiffness are kept as at 0 K, so a real crystal's coefficient usually rises further when hot.", "At 300 K the coefficient is the mean Grüneisen parameter, 2.18, times the heat capacity, 2.32 J/(K cm³), over three times the bulk modulus, 178.2 GPa by Reuss's bound, all at the volume that zero-point motion gives at 0 K. The first two multiply to the thermal pressure coefficient, by which the pressure rises at fixed volume: 5.04 MPa/K.", "The lowest third of the modes, at 121 cm⁻¹ on average and with 95% of their kinetic energy on Th, have a Grüneisen parameter of 2.27, and add 3.8 × 10⁻⁶/K to the mean coefficient. For the middle third (291 cm⁻¹, 96% on O) those are 2.69 and 4.0, and for the highest (462 cm⁻¹, 99% on O) 1.40 and 1.6.", "Zero-point motion changes the static crystal's volume by +0.62%, and warming to 300 K by a further +0.52%. That takes the bulk modulus from the static crystal's 182.0 GPa to 175.0. The heat capacity at 300 K is 20.7 J/(K·mol of atoms) at constant volume, and 21.1 at constant pressure."]}, "run_times": {"this_calculation": ["The learned potential PET-OMat, relaxation (3 atoms): 8 s on 4 vCPUs (Intel Xeon).", "The learned potential PET-OMat, relaxation, and quasi-harmonic phonons in supercells (3-atom unit cell): 27 s on 4 vCPUs (Intel Xeon).", "Together these used 2.3 vCPU-minutes."]}}